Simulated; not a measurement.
{"formula": "Ca2RuIrO6", "space_group": "C2/m", "property": "Mössbauer parameters", "of": {"nucleus": "193Ir"}, "method": {"name": "r²SCAN", "program": "dft", "known_error": "These runs use the DFT code's usual PAW data, as the ground state did."}, "notes": ["The hyperfine field rests on the calculated magnetic order, leaves out its orbital and dipolar parts, which can be as large, and isn't given as a value. It has hardly been tested at this nucleus, and may be several times off.", "Spin–orbit coupling is left out, which can move the gradients at and beside Ir. In our tests it moved some heavy elements' by next to nothing, and Bi's in Bi₂Se₃ by over half.", "The gradients are those of the magnetic state, whose order, uneven filling of the orbitals or slight distortion can give a site a gradient or an asymmetry that the structure's symmetry forbids.", "The gradient at Ir depends on how its open d shell is filled, which spin–orbit coupling, left out here, can change. In our tests on four salts of Fe with nearly degenerate d orbitals, the splittings were mostly 1.6 to 3 times too large.", "The remaining notes are on the crystal's structure and ground state.", "The magnetic orders were compared without spin–orbit coupling, which is strong on Ru and Ir, and can change which is lowest.", "r²SCAN can choose the wrong magnetic order, or give one to a crystal that really has none."], "caution": "The crystal's structure or ground state is in some doubt; see the notes after the results.", "structure": {"cell": {"a": 9.762, "b": 3.158, "c": 7.287, "beta": 90.13}, "sites": [["Ca", "4i", 0.249, 0, 0.7519], ["Ru", "2a", 0, 0, 0], ["Ir", "2c", 0, 0, 0.5], ["O", "4i", 0.0743, 0, 0.2486], ["O", "4i", 0.3736, 0, 0.4517], ["O", "4i", 0.3732, 0, 0.052]], "relaxed_in": "r²SCAN", "starting_structure": "a calculated one, made by putting other elements into a structure from the Materials Project or the Crystallography Open Database and relaxing it with the learned potential PET-OMat"}, "values": {"sites": {"Ir": {"isomer_shift_mm_per_s": -0.75, "quadrupole_splitting_mm_per_s": -3.07, "Vzz_1e21_V_per_m2": -18.7, "asymmetry": 0.64, "Vzz_axis": "at 82° to its shortest bond (to O)", "contact_hyperfine_field_T": null}}}, "ground_state": {"method": "r²SCAN", "program": "dft", "energy_above_hull_meV_per_atom": 6, "magnetic_order": "antiferromagnetic"}, "notes_on_the_results": {"notes": ["The parameters are for atoms at rest. Velocities are for the γ ray of 73 keV. The splitting has the sign of eQVzz, for the ground level's tabulated quadrupole moment Q of +751 mb (Stone, IAEA, INDC(NDS)-0833, 2021).", "At Ir the calculation gives a contact hyperfine field of size 39.6 T.", "By Löwdin's projections in the DFT code, Ir's d orbitals hold 7.03 electrons, and dxy + dx²−y² − (dxz + dyz)/2 − dz² is −0.54, with z along the axis of Vzz. These counts move charge from anions to cations, so they compare only between sites with like neighbours, and to about 0.03 electron. A positive imbalance makes Vzz more positive, but uneven p orbitals, which aren't counted, often outweigh it.", "The isomer shift is against Ir metal, from the density at the nucleus by a straight line that is fitted to the measured shifts of 7 sites. So few sites make the known error itself unsure, and five of them are complex ions, which we calculated in salts of our own choice.", "The remaining notes are on the crystal's structure and ground state.", "In its magnetic order, a distortion strains the crystal by up to 0.5% and shifts atoms by up to 0.02 Å, which is averaged out in the structure that is given.", "Without a U, the gap in r²SCAN of a compound with moments on an open d shell can be several times too narrow.", "We don't give the band gap with spin–orbit coupling, which is in doubt."]}, "run_times": {"this_property": ["r²SCAN single point with electric field gradients (20 atoms, 192 k-points, spin-polarised): 69 s on 16 vCPUs (Intel Xeon).", "r²SCAN single point (20 atoms, 192 k-points, spin-polarised): 40 s on 16 vCPUs (AMD EPYC).", "Together these used 29 vCPU-minutes."]}}